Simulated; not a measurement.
{"material": "amorphous Si₆₅Al₁₈Ti₁₁Zr₆ oxide", "nominal_atomic_percent": {"Al": 6.19, "O": 65.64, "Si": 22.34, "Ti": 3.78, "Zr": 2.06}, "how_its_cells_were_made": "The learned potential PET-MAD-S 1.6 cooled 6 melts of about 98 atoms (starting temperature 3800 to 4400 K) at 83 to 97 K/ps, with its pressure corrected to DFT's, to 45% of their starting temperature, and then to 300 K in a few ps. VASP, in r²SCAN+rVV10 without spin, then relaxed each glass's atoms and volume at 0 K. Springs kept the hot anions from pairing. So fast a quench leaves more disorder than a real glass has, and the composition may really crystallise or unmix.", "cell": "Number 5 of 6. One cell's values scatter about the glass's.", "atoms_in_the_cell": {"Al": 6, "O": 65, "Si": 22, "Ti": 4, "Zr": 2}, "structure": {"method": "A learned potential's quench, last relaxed in r²SCAN+rVV10 by our DFT code.", "cubic_cell_side_angstrom": 11.109, "positions_angstrom": {"Al": [[8.37, 4.08, 2.26], [1.94, 9.14, 0.7], [3.51, 6.91, 9.95], [4.65, 8.23, 5.48], [3.48, 6.29, 3.4], [9.21, 5.12, 7.06]], "O": [[4.18, 11.01, 10.52], [4.28, 10.48, 3.73], [1.64, 10.72, 11.01], [5.23, 8.62, 9.89], [10.69, 7.25, 5.0], [9.4, 9.0, 6.61], [8.57, 9.0, 1.19], [7.54, 0.11, 2.24], [7.07, 1.71, 9.93], [3.48, 7.07, 8.24], [10.23, 7.15, 0.1], [3.06, 8.33, 6.04], [3.56, 1.23, 2.01], [1.01, 7.13, 7.47], [9.04, 3.07, 3.63], [6.93, 4.84, 2.84], [9.99, 5.77, 8.47], [6.0, 9.33, 5.77], [2.01, 6.36, 4.29], [6.86, 4.2, 10.42], [5.73, 6.89, 6.03], [3.14, 6.33, 1.71], [6.61, 1.86, 7.24], [2.16, 9.45, 8.13], [5.89, 10.86, 8.64], [1.94, 0.36, 6.32], [4.44, 4.91, 3.81], [1.68, 0.01, 3.42], [8.16, 6.25, 6.18], [6.08, 2.58, 3.92], [11.04, 4.82, 3.9], [5.33, 2.61, 0.67], [10.35, 0.49, 2.55], [6.69, 10.34, 11.09], [1.37, 4.67, 8.57], [0.02, 10.93, 8.04], [3.19, 5.19, 10.45], [2.7, 2.85, 6.92], [10.94, 4.9, 6.43], [9.49, 5.04, 1.45], [4.39, 7.86, 3.74], [10.72, 9.77, 4.31], [8.41, 0.84, 4.71], [2.32, 7.89, 10.67], [7.64, 7.42, 10.53], [6.39, 4.39, 5.44], [3.22, 1.72, 4.56], [2.99, 3.78, 1.55], [8.41, 0.23, 8.18], [9.49, 9.16, 9.76], [4.74, 3.8, 8.78], [2.32, 0.91, 8.79], [0.07, 6.86, 2.47], [0.67, 2.39, 5.24], [7.12, 8.07, 8.06], [7.93, 2.67, 1.24], [3.44, 9.26, 1.6], [6.88, 5.02, 7.88], [8.31, 8.45, 4.55], [0.6, 9.33, 1.83], [8.9, 3.54, 6.26], [5.5, 6.28, 9.62], [6.04, 9.07, 2.19], [0.9, 5.18, 0.66], [2.94, 2.13, 10.74]], "Si": [[2.15, 1.88, 5.76], [3.77, 2.48, 1.05], [6.99, 0.94, 8.5], [9.85, 8.63, 5.02], [0.46, 6.37, 3.95], [6.83, 2.73, 0.05], [4.52, 9.19, 2.73], [3.19, 0.55, 3.43], [1.6, 10.9, 7.78], [5.85, 4.2, 3.83], [6.47, 7.63, 9.45], [5.96, 4.74, 9.21], [7.22, 9.87, 1.44], [10.71, 6.02, 1.17], [9.02, 8.17, 10.97], [6.67, 5.64, 6.38], [5.47, 10.22, 10.06], [0.38, 5.68, 7.81], [2.42, 7.97, 7.46], [2.51, 5.17, 0.83], [0.3, 10.39, 2.96], [2.71, 0.52, 10.34]], "Ti": [[8.77, 1.19, 2.97], [9.6, 10.02, 8.2], [7.37, 8.32, 6.16], [10.47, 3.59, 5.01]], "Zr": [[2.81, 3.38, 8.81], [7.38, 2.34, 5.48]]}}, "density": {"method": "The volume that VASP's r²SCAN+rVV10 gave after the learned potential's quench.", "known_error": "It was 4% from the measured density (root mean square) in 45 oxide glasses and dense films.", "g_per_cm3": 2.66}, "thermal_conductivity": {"method": "Calculated by the harmonic theory of Allen and Feldman, in r²SCAN+rVV10 without spin, by our plane-wave PAW DFT code. That relaxed the cell's atoms again at its volume, to 0.003 eV/Å, and found its force constants by perturbation theory, at 500 eV and Γ. They were interpolated to 4×4×4 wavevectors, with the long-ranged forces of the Born charges. A mode's diffusivity sums its couplings to the others by the heat flux, and we gave that sum's delta function a Gaussian's standard deviation of 1.4 meV, which is four spacings of the lower half of the modes. The modes have Bose–Einstein statistics, and the structure is frozen at every temperature. Anharmonicity, the long free paths of sound waves, any electrons' heat and a film's interfaces are left out.", "known_error": "It usually reads low, and it failed its check on films. For about 55 bulk oxide glasses at room temperature, it gave a median 0.8 of the measured value, and 0.65 to 1.1 for eight in ten. About a quarter of those were measured as diffusivities, which we multiplied by our own heat capacities. For 19 oxide and nitride films the median was 0.8 too, but that range was 0.5 to 1.6, and it predicted the changes between one laboratory's films no better than assuming none. In–Zn and In–Ga–Zn oxides read 0.45 to 0.75, and no oxide of Hf or Zr could be checked. Other temperatures are nearly unchecked, and the cold values can be much lower still, as Si₃N₄'s was at 100 K.", "at_300_k_w_per_m_k": 0.946, "along_x_y_and_z_at_300_k_w_per_m_k": [1.06, 0.908, 0.872], "by_temperature_w_per_m_k": {"100 K": 0.49, "150 K": 0.67, "200 K": 0.792, "250 K": 0.88, "300 K": 0.946, "400 K": 1.04, "500 K": 1.09, "600 K": 1.13}}, "dielectric_response": {"method": "Perturbation theory in r²SCAN+rVV10 by our DFT code, on a shifted 2×2×2 mesh, with the ions' part from the harmonic modes at Γ. One soft mode can dominate that part in a cell.", "known_error": "These weren't themselves checked against measurements. In 356 oxide cells both constants were a median 2% above those of a method in VASP, whose static constant erred by about 25% against measured oxides. That one was 1.6 to 1.8 times too high for five of nine films with much La or Zr, and only 0.4 to 0.6 of the four highest measured constants, those of Nb₂O₅, SrTa₂O₆, LaLuO₃ and a bismuth borate.", "electronic_dielectric_constant": 2.6, "static_dielectric_constant": 5.77, "mean_born_charges_e": {"Al": 2.73, "O": -1.77, "Si": 3.42, "Ti": 3.74, "Zr": 4.32}}, "run_times": ["r²SCAN+rVV10 relaxation, perturbation theory with a field and Allen–Feldman sums in our DFT code (99 atoms): 425 s on 16 vCPUs (AMD EPYC)."]}